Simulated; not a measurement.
{"formula": "LaNi4Al8", "space_group": "I4/mmm", "property": "optical response and colour of a metal", "method": {"name": "r²SCAN", "program": "dft", "known_error": "In our tests on 21 metals, its reflectance near 633 nm missed the measured one by 4 percentage points in the median, but by 19 to 28 in copper, TiN and AuAl₂, and in an earlier test by 38 in VN."}, "notes": ["The spectrum is that of independent particles, without local fields or spin–orbit coupling. The free electrons' damping isn't calculated, but taken as 0.1 eV. The transitions between bands are smeared by 0.1 eV, and their lifetimes, which would smooth peaks and dips, are left out.", "A reflectance is a flat surface's at normal incidence, and the colour is that of its mirror reflection in daylight. They and ε are means over polarisations. The film is free-standing and has that mean ε, and the sunlight is AM1.5G. The sphere is far smaller than the wavelength, and a value for a range is a mean over photon energy. The dip is the lowest clear local minimum from 390 to 750 nm, and its place is only rough.", "r²SCAN misplaces the f levels of La, so the transitions from or to them are unreliable.", "The lowest plasmon is taken as the first energy at which ε₁ rises through zero with an ε₂ under 2, or under 5 if that zero is sharp. The strongest peak of energy loss can lie far higher. Over 8 eV ε₁ often grazes zero, so the plasmon can be many eV wide, and another zero could have counted. Its energy hasn't been tested against measurement."], "structure": {"cell": {"a": 8.674, "c": 5.07}, "sites": [["La", "2a", 0, 0, 0], ["Ni", "8f", 0.25, 0.25, 0.25], ["Al", "8i", 0.3467, 0, 0], ["Al", "8j", 0.274, 0.5, 0]], "relaxed_in": "r²SCAN", "starting_structure": "a calculated one from the Alexandria database"}, "values": {"unscreened_plasma_energy_of_free_electrons_eV": 4.07, "least_unscreened_plasma_energy_over_polarisations_eV": 3.75, "polarisation_of_plasmon_and_onset": "across c", "lowest_plasmon_eV": 15.91, "interband_onset_eV": null, "reflectance_percent": {"450 nm": 52, "550 nm": 51, "633 nm": 50, "650 nm": 51}, "permittivity_at_633_nm": {"ε1": 2.2, "ε2": 18}, "dip_in_reflectance": {"wavelength_nm": 580, "reflectance_percent": 49}, "interband_ε2": {"0.5 eV": 67, "0.75 eV": 43, "1 eV": 35, "1.25 eV": 29, "1.5 eV": 23, "2 eV": 17, "3 eV": 17, "5 eV": 11}, "colour_CIELAB": {"L*": 77, "a*": -2, "b*": -1, "C*": 2}, "sunlight_absorbed_by_an_opaque_piece_percent": 42, "daylight_through_a_10_nm_film_percent": 23, "width_of_hyperbolic_range_eV": 0.0, "absorption_of_a_small_sphere_in_water_um2_per_um3": {"400 to 700 nm": 13, "700 to 1350 nm": 5.6}, "mean_interband_ε2_from_800_to_2500_nm": 37}, "ground_state": {"method": "r²SCAN", "program": "dft", "energy_above_hull_meV_per_atom": 64, "magnetic_order": "none"}, "notes_on_the_results": {"notes": ["The free electrons' plasma energy is 4.07 eV (4.2 across c and 3.7 along c). The plasmon is given for light polarised across c, where the crystal conducts best. That polarisation's ε₁ first rises through zero at 1.92 eV, but with an ε₂ of 19 that is too damped to count as a plasmon. The lowest zero that is sharp, or has little loss, is the plasmon at 15.91 eV.", "For light polarised across c, the ε₂ of the transitions between bands is already over 1 at 0.3 eV, the lowest energy that is looked at, so no onset is given. A clear window, in which it stays under 1 just above the plasmon, is looked for only where the plasmon lies under 5 eV.", "At 633 nm, depending on the polarisation, it reflects 52% across c and 45% along c, a contrast of 7 points.", "The absorption of a small sphere of it in water has no strong, clear peak between 0.5 and 5 eV, but rises to 48 μm² per μm³ by 5 eV. The sphere's plasmon needs ε₁ near −3.5 and a small ε₂.", "From 2.44 eV to 3.26 eV, ε₁ is negative for one polarisation and positive for another, and that is the widest of several such stretches. But to count as hyperbolic it has to be larger in size than ε₂ in both, and no such range is 0.05 eV wide. Within that stretch it comes nearest at 3.11 eV, where ε is −1.3 + 15i across c and 1.5 + 17i along c."]}, "run_times": {"this_property": ["r²SCAN single point with independent-particle optics (13 atoms, 320 k-points, 80-point k-mesh for the optics, 146 bands, k·p interpolation between the k-points): 72 s on 4 vCPUs (AMD EPYC)."]}}